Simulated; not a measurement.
{"material": "amorphous SiO₂/largely crystalline HfO₂ with an oxide layer of 75% P and 25% Ga", "family": "dipole layers between amorphous silica and largely crystalline hafnia", "design": {"dopant": "P", "codopant": "Ga", "share": 25}, "added_cations_1e14_per_cm2": {"Ga": 1.81, "P": 5.44}, "method": "Learned potentials made this structure. NEP89 quenched the two films, and PET-MAD relaxed them, and then, with every mass set to 25 u, melted the middle of the stack at 5000 K, held it at 3200 K for 4.5 ps, cooled it to 1400 K in 9 ps and then to 100 K, and relaxed it. r²SCAN at 500 eV (PAW, Γ point, dipole correction) then relaxed it for up to 12 steps, towards 0.12 eV/Å. Atoms tagged 0 stayed where the potentials put them, and those tagged 2 moved as one body. The undoped stacks' and crystalline oxides' values were calculated beforehand in the DFT code, with the same PAW files. A threshold shift is the vacuum step of a blank, which is the same stack with a layer of HfO₂, less this stack's. In trials with P alone, no chain of bonds joined the silica to the hafnia in 3 of 16 cells. The shift of such a cell is that of two separate faces with the oxide between them, and not of a bonded gate stack.", "check_against_measurements": "This method missed its check: for six elements, differences between mean shifts were 0.32 V off, where 0.25 was allowed and predicting no change gives 0.44. That supports a large change's direction, and not its size. The other quantities are unchecked. No measured shift was compared for Ga. No measured shift was compared for P.", "limits": "There is no silicon channel, gate metal or fixed charge, and the layer was put at the interface by hand. The potentials have no explicit long-range electrostatics. PET-MAD's energies favour large dipoles more than r²SCAN's do, so it probably exaggerates differences between layers. The slab's free faces can set its gap. The melt's height is fixed by an assumed volume for each oxide, which the added thickness mostly repeats.", "note": "This is one small glass. Its step scatters from glass to glass by 0.6 to 1.2 V, depending on the layer, so only the mean of many is a prediction. A state's shares are as the DFT code divides it among the atoms, and another division would give other shares.", "zero_of_the_shifts": "The blank only adds HfO₂ to HfO₂, which should shift nothing, yet its vacuum step lies 0.26 ± 0.05 V from that of the stack with no layer, for an unknown cause. So the zero of these shifts is unsure by about that much, and those from the blank were mostly more negative than the measured ones.", "threshold_shift_of_all_cells_V": {"mean": -0.287, "standard_error": 0.1, "cells": 124, "mean_from_the_stack_with_no_layer": -0.021}, "r2SCAN": {"vacuum_step_hafnia_less_silica_eV": -2.318, "slab_gap_eV": 3.679, "highest_filled_state_shares": {"Si": 0.0, "O": 0.94, "Hf": 0.0, "P": 0.05, "Ga": 0.0}, "lowest_empty_state_shares": {"Si": 0.0, "O": 0.39, "Hf": 0.61, "P": 0.0, "Ga": 0.0}, "threshold_shift_V": 0.226, "largest_force_left_eV_per_angstrom": 0.11, "dopants": {"Ga": {"effective_coordination_number": 3.68, "oxygen_bond_angstrom": 1.832, "share_of_its_oxygens_on_Si": 0.25, "share_of_its_oxygens_on_Hf": 0.25}, "P": {"effective_coordination_number": 3.92, "oxygen_bond_angstrom": 1.536, "share_of_its_oxygens_on_Si": 0.09, "share_of_its_oxygens_on_Hf": 0.65}}, "Si_O_Si_bridges": 46, "oxygens_on_one_Si": 4, "O_O_bonds": 0}, "structure_from_the_learned_potentials": {"cell_angstrom": [10.5, 10.5, 30.0], "elements": "Si O Si Si Si O O O O Si O O Si O O O O O Si O O Si O O Si Si O Si O Si O O O O Si O O Si O Si O O O Si Si O Si Si Si O Si O O O Si O O O O O O O O Si O O O O O Si O O O Hf Hf Hf Hf Hf Hf O Hf O Hf O O O O O Hf Hf O O O O Hf O O O Hf O O O O O Hf O O O O Hf Hf Hf Hf O O O O O O O O Hf O Hf O O O Hf O O O O Hf O O O O Hf O Hf O O Hf O P Ga O O O O O O P O O O O O O O P O O O O P Ga P O P", "tags": "11110110001110111110001100100110001001000111100100111100011001000011011112122121111121212221122221111212121121221211221111211221112211222222122211111111111111111111111111", "positions_angstrom": [[9.133, 8.836, 11.816], [9.712, 10.319, 11.802], [6.442, 8.0, 11.792], [2.268, 7.193, 9.502], [8.864, 7.868, 6.41], [10.26, 2.195, 11.916], [1.499, 6.007, 10.296], [5.533, 2.681, 6.748], [7.373, 4.471, 6.108], [2.384, 2.802, 8.963], [2.447, 9.207, 12.901], [9.213, 3.922, 10.34], [4.665, 4.565, 11.831], [10.433, 10.126, 8.638], [3.96, 10.112, 10.597], [8.787, 1.245, 9.837], [9.106, 8.129, 10.349], [3.428, 1.879, 9.747], [7.91, 7.488, 9.457], [9.747, 3.645, 5.459], [7.304, 3.575, 8.552], [9.928, 2.061, 5.839], [7.133, 6.682, 12.424], [10.263, 8.065, 12.674], [4.35, 5.27, 8.867], [6.373, 3.944, 7.258], [2.501, 8.189, 10.71], [0.784, 9.171, 7.626], [3.167, 4.187, 8.748], [1.768, 5.537, 11.853], [0.496, 4.606, 12.125], [6.188, 0.344, 5.729], [8.029, 0.079, 7.574], [1.421, 7.861, 8.312], [0.085, 3.488, 11.051], [2.064, 2.247, 7.5], [4.922, 0.519, 8.081], [6.154, 1.739, 11.983], [10.311, 8.581, 6.489], [8.949, 4.845, 6.24], [3.718, 6.763, 8.947], [1.871, 6.67, 13.01], [7.577, 9.08, 12.296], [8.491, 4.544, 9.082], [4.575, 0.761, 9.669], [1.906, 10.106, 6.943], [2.13, 1.106, 6.366], [9.078, 1.233, 11.437], [5.07, 1.144, 6.581], [5.334, 5.141, 7.599], [3.502, 9.005, 11.656], [4.893, 8.318, 12.196], [5.909, 1.145, 10.496], [7.839, 5.902, 9.592], [7.746, 10.481, 5.968], [3.649, 1.097, 5.783], [9.071, 6.394, 5.735], [5.084, 5.084, 10.329], [5.483, 3.186, 12.001], [9.815, 1.931, 7.468], [0.899, 1.515, 5.368], [3.064, 1.422, 13.454], [9.45, 4.824, 7.797], [9.256, 0.728, 8.407], [8.181, 7.773, 7.895], [7.981, 8.925, 5.529], [3.05, 4.556, 11.844], [7.741, 1.705, 12.203], [8.751, 1.072, 5.251], [1.257, 8.152, 13.306], [6.525, 8.011, 10.143], [1.096, 3.08, 9.86], [3.406, 6.234, 18.835], [7.072, 9.102, 24.32], [9.176, 7.345, 18.106], [8.822, 6.518, 23.221], [5.32, 1.266, 23.218], [3.699, 5.225, 20.58], [5.32, 6.515, 23.222], [0.919, 8.126, 17.307], [7.176, 5.423, 20.383], [10.428, 2.826, 17.272], [4.534, 9.658, 17.149], [6.505, 10.183, 16.743], [1.819, 10.397, 24.689], [10.186, 8.58, 19.516], [0.075, 5.109, 22.741], [1.832, 6.179, 20.986], [0.072, 9.104, 24.32], [1.82, 6.516, 23.225], [0.068, 10.358, 22.736], [1.884, 8.999, 20.824], [2.25, 1.849, 18.569], [3.569, 10.353, 22.734], [0.071, 3.852, 24.322], [7.072, 2.379, 22.93], [1.819, 2.702, 24.746], [5.387, 6.168, 21.119], [5.158, 5.97, 17.615], [0.861, 8.527, 14.867], [8.878, 6.323, 21.129], [8.822, 7.953, 24.748], [8.792, 0.471, 21.158], [5.32, 10.394, 24.691], [6.884, 0.041, 20.559], [0.072, 7.635, 22.93], [8.782, 4.049, 19.844], [9.047, 5.94, 16.571], [8.819, 10.395, 24.695], [3.795, 9.992, 20.494], [8.822, 1.267, 23.22], [3.571, 9.102, 24.319], [10.424, 5.119, 20.562], [1.821, 7.956, 24.749], [5.454, 9.091, 20.775], [8.65, 0.766, 17.379], [7.073, 10.352, 22.735], [3.57, 7.628, 22.933], [4.685, 0.438, 18.796], [0.209, 6.156, 18.903], [5.211, 1.177, 21.099], [5.136, 2.391, 19.234], [0.07, 2.386, 22.927], [0.063, 10.104, 20.671], [7.083, 1.851, 19.386], [7.072, 7.629, 22.931], [8.818, 5.144, 24.692], [1.784, 7.649, 19.257], [3.192, 9.012, 18.733], [7.814, 3.774, 16.93], [5.321, 2.702, 24.744], [3.567, 5.101, 22.739], [8.786, 2.594, 18.268], [5.749, 4.56, 19.095], [7.068, 5.103, 22.736], [3.57, 2.379, 22.931], [5.319, 5.144, 24.694], [3.57, 3.851, 24.322], [8.822, 2.703, 24.748], [1.818, 1.268, 23.217], [3.782, 3.333, 20.322], [5.321, 7.954, 24.745], [7.071, 3.85, 24.32], [1.821, 5.145, 24.701], [7.949, 5.025, 16.046], [6.69, 5.556, 13.731], [1.855, 1.112, 20.942], [5.012, 5.348, 13.203], [8.644, 8.823, 16.83], [8.105, 4.692, 14.535], [10.483, 1.342, 19.465], [1.105, 3.458, 20.24], [7.828, 9.983, 17.437], [5.551, 0.971, 13.318], [4.052, 4.858, 16.274], [7.618, 9.555, 18.923], [4.358, 0.445, 15.473], [2.512, 2.884, 15.98], [7.456, 6.596, 18.81], [4.674, 2.71, 17.306], [4.296, 1.318, 14.228], [1.112, 0.02, 16.444], [6.564, 5.751, 16.012], [4.706, 2.836, 14.831], [2.976, 8.841, 16.075], [3.956, 3.34, 16.121], [1.331, 1.813, 16.862], [1.488, 9.043, 16.191], [5.239, 7.838, 17.312], [1.346, 2.042, 19.773]]}, "structure_after_r2SCAN": {"cell_angstrom": [10.5, 10.5, 30.0], "elements": "Si O Si Si Si O O O O Si O O Si O O O O O Si O O Si O O Si Si O Si O Si O O O O Si O O Si O Si O O O Si Si O Si Si Si O Si O O O Si O O O O O O O O Si O O O O O Si O O O Hf Hf Hf Hf Hf Hf O Hf O Hf O O O O O Hf Hf O O O O Hf O O O Hf O O O O O Hf O O O O Hf Hf Hf Hf O O O O O O O O Hf O Hf O O O Hf O O O O Hf O O O O Hf O Hf O O Hf O P Ga O O O O O O P O O O O O O O P O O O O P Ga P O P", "tags": "11110110001110111110001100100110001001000111100100111100011001000011011112122121111121212221122221111212121121221211221111211221112211222222122211111111111111111111111111", "positions_angstrom": [[9.211, 8.816, 11.744], [9.81, 10.292, 11.729], [6.504, 8.035, 11.775], [2.267, 7.179, 9.493], [8.864, 7.868, 6.41], [10.226, 2.196, 11.944], [1.531, 5.972, 10.285], [5.533, 2.681, 6.748], [7.373, 4.471, 6.108], [2.384, 2.802, 8.963], [2.509, 9.186, 12.873], [9.237, 3.947, 10.344], [4.732, 4.517, 11.791], [10.433, 10.126, 8.638], [3.959, 10.104, 10.556], [8.794, 1.254, 9.84], [9.148, 8.096, 10.294], [3.45, 1.895, 9.749], [7.919, 7.473, 9.442], [9.747, 3.645, 5.459], [7.304, 3.575, 8.552], [9.928, 2.061, 5.839], [7.19, 6.722, 12.41], [10.353, 8.006, 12.546], [4.35, 5.27, 8.867], [6.373, 3.944, 7.258], [2.538, 8.156, 10.712], [0.784, 9.171, 7.626], [3.167, 4.187, 8.748], [1.837, 5.466, 11.823], [0.564, 4.554, 12.133], [6.188, 0.344, 5.729], [8.029, 0.079, 7.574], [1.421, 7.861, 8.312], [0.089, 3.464, 11.058], [2.064, 2.247, 7.5], [4.922, 0.519, 8.081], [6.185, 1.674, 11.903], [10.311, 8.581, 6.489], [8.949, 4.845, 6.24], [3.718, 6.763, 8.947], [1.972, 6.618, 12.959], [7.669, 9.099, 12.25], [8.493, 4.542, 9.081], [4.577, 0.762, 9.646], [1.906, 10.106, 6.943], [2.13, 1.106, 6.366], [9.101, 1.19, 11.433], [5.07, 1.144, 6.581], [5.334, 5.141, 7.599], [3.556, 8.992, 11.622], [4.958, 8.355, 12.184], [5.953, 1.098, 10.42], [7.819, 5.891, 9.59], [7.746, 10.481, 5.968], [3.649, 1.097, 5.783], [9.071, 6.394, 5.735], [5.117, 5.074, 10.304], [5.556, 3.135, 11.926], [9.815, 1.931, 7.468], [0.899, 1.515, 5.368], [2.976, 1.44, 13.383], [9.45, 4.824, 7.797], [9.256, 0.728, 8.407], [8.181, 7.773, 7.895], [7.981, 8.925, 5.529], [3.117, 4.486, 11.822], [7.748, 1.577, 12.223], [8.751, 1.072, 5.251], [1.332, 8.092, 13.189], [6.558, 8.04, 10.131], [1.094, 3.032, 9.872], [3.666, 6.119, 18.588], [7.275, 8.877, 24.019], [9.327, 7.25, 17.847], [9.025, 6.293, 22.92], [5.522, 1.041, 22.918], [3.914, 5.026, 20.286], [5.522, 6.29, 22.921], [1.056, 8.064, 17.146], [7.383, 5.21, 20.107], [10.6, 2.672, 16.968], [4.664, 9.54, 16.854], [6.636, 10.046, 16.361], [2.021, 10.172, 24.388], [10.243, 8.415, 19.306], [0.278, 4.884, 22.441], [2.036, 5.977, 20.692], [0.274, 8.88, 24.02], [2.022, 6.291, 22.924], [0.27, 10.134, 22.436], [2.063, 8.807, 20.513], [2.434, 1.678, 18.271], [3.771, 10.129, 22.434], [0.274, 3.627, 24.022], [7.274, 2.154, 22.63], [2.021, 2.478, 24.445], [5.597, 5.972, 20.839], [5.508, 5.918, 17.422], [0.888, 8.437, 14.742], [9.069, 6.132, 20.825], [9.025, 7.728, 24.447], [8.982, 0.273, 20.854], [5.522, 10.17, 24.39], [7.083, -0.148, 20.227], [0.274, 7.41, 22.63], [8.982, 3.871, 19.539], [9.314, 5.811, 16.325], [9.021, 10.17, 24.394], [3.993, 9.816, 20.194], [9.024, 1.042, 22.919], [3.774, 8.877, 24.018], [10.626, 4.944, 20.245], [2.023, 7.731, 24.448], [5.644, 8.905, 20.456], [8.779, 0.613, 17.021], [7.275, 10.127, 22.434], [3.772, 7.403, 22.632], [4.873, 0.282, 18.509], [0.384, 6.031, 18.627], [5.421, 0.982, 20.805], [5.333, 2.232, 18.964], [0.273, 2.162, 22.627], [0.255, 9.929, 20.371], [7.284, 1.665, 19.097], [7.274, 7.404, 22.631], [9.02, 4.92, 24.391], [2.016, 7.449, 18.97], [3.385, 8.859, 18.443], [8.006, 3.691, 16.682], [5.523, 2.478, 24.444], [3.77, 4.877, 22.438], [8.974, 2.418, 17.948], [5.938, 4.349, 18.877], [7.271, 4.878, 22.436], [3.772, 2.154, 22.63], [5.521, 4.919, 24.394], [3.772, 3.626, 24.021], [9.025, 2.478, 24.447], [2.021, 1.043, 22.916], [3.958, 3.133, 20.058], [5.524, 7.729, 24.444], [7.274, 3.626, 24.019], [2.023, 4.921, 24.401], [8.216, 4.915, 15.773], [6.788, 5.548, 13.675], [2.062, 0.937, 20.634], [5.114, 5.288, 13.152], [8.775, 8.652, 16.484], [8.304, 4.585, 14.273], [10.665, 1.177, 19.175], [1.297, 3.28, 19.939], [7.957, 9.83, 17.056], [5.447, 0.848, 13.135], [4.386, 4.807, 16.094], [7.748, 9.384, 18.546], [4.308, 0.42, 15.324], [2.651, 3.014, 15.848], [7.566, 6.394, 18.491], [4.84, 2.584, 17.064], [4.254, 1.282, 14.066], [1.338, -0.076, 16.245], [6.847, 5.722, 15.74], [4.797, 2.762, 14.614], [3.1, 8.646, 15.824], [4.14, 3.316, 15.928], [1.552, 1.734, 16.545], [1.632, 8.936, 15.993], [5.437, 7.75, 17.022], [1.536, 1.864, 19.472]]}, "run_times": ["melt and quench of 2 cells with the learned potential PET-MAD, 64 runs (170 atoms): 2,056 to 5,456 s each on 4 vCPUs (AMD EPYC, Intel Xeon).", "r²SCAN relaxation, 127 runs (170 atoms): 117 to 1,226 s each on 16 vCPUs (AMD EPYC, Intel Xeon).", "HSE06 single point, 4 runs (170 atoms): 515 to 1,251 s each on 16 vCPUs (AMD EPYC, Intel Xeon)."]}